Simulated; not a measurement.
{"formula": "CsRb3K4I8", "space_group": "R-3m", "property": "relaxed structure and formation energy", "method": {"name": "r²SCAN+rVV10", "program": "our DFT code"}, "notes": ["A learned potential took the relaxation's first steps, and DFT finished it. No distortion of lower symmetry was looked for, except any that an order of spins or orbitals brings, so the crystal may be unstable against one.", "The values with spin–orbit coupling rest on a further run, with no atom moved. All the others leave it out. In our tests on six compounds, our DFT code and VASP differed by 0.01 eV per atom on average in the coupling's effect on the formation energy.", "The hull is built from a list of measured and predicted phases of these elements, in the same method. Most of those were relaxed by a learned potential and then loosely by DFT, which in a few left the potential's cell as it was.", "A label such as K1 counts that element's sites, in the structure's order.", "The formation energy is relative to bcc Cs, bcc Rb, bcc K and solid I₂.", "Our list of phases has no other structure of this formula, so none was compared.", "The gap of a halide in r²SCAN+rVV10 is typically 25 to 35% too narrow, by our tests.", "With spin–orbit coupling a gap in r²SCAN+rVV10 is usually too narrow, so it needn't be nearer the real one than the gap without."], "caution": "Some of these results are doubtful; see the notes after them.", "values": {"formation_energy_eV_per_atom": -1.703, "energy_above_hull_meV_per_atom": 10, "cohesive_energy_eV_per_atom": 2.86, "band_gap_eV": 4.45, "density_g_per_cm3": 3.47, "volume_Å3_per_atom": 46.72, "magnetic_order": "none", "formation_energy_with_spin_orbit_eV_per_atom": -1.689, "band_gap_with_spin_orbit_eV": 4.14, "dimensions_of_bonding": 3, "is_polar": false, "nearest_neighbours_Å": {"K–I": 3.47, "Rb–I": 3.66, "Cs–I": 3.73}, "neighbours": {"Cs": "6 I at 3.73 Å [CsI₆ octahedron]", "Rb": "6 I at 3.66 Å [RbI₆ octahedron, angles 86 to 94°]", "K1": "6 I at 3.47 Å [KI₆ octahedron]", "K2": "6 I at 3.55 Å [KI₆ octahedron, angles 86 to 94°]", "I1": "3 K at 3.55 Å and 3 Rb at 3.66 Å", "I2": "3 K (1 at 3.47 and 2 at 3.55 Å), 2 Rb at 3.66 Å and 1 Cs at 3.73 Å"}, "lowest_mixture_of_other_formulas": [{"formula": "KI", "space_group": "Fm-3m", "share_of_atoms": 0.5, "formation_energy_eV_per_atom": -1.693, "structure_is_from": "the Materials Project"}, {"formula": "RbI", "space_group": "Fm-3m", "share_of_atoms": 0.375, "formation_energy_eV_per_atom": -1.71, "structure_is_from": "the Materials Project"}, {"formula": "CsI", "space_group": "Pm-3m", "share_of_atoms": 0.125, "formation_energy_eV_per_atom": -1.802, "structure_is_from": "the Materials Project"}], "energy_above_that_mixture_meV_per_atom": 10}, "structure": {"cell": {"a": 10.166, "c": 25.057}, "sites": [["Cs", "3a", 0, 0, 0], ["Rb", "9e", 0.5, 0, 0], ["K", "3b", 0, 0, 0.5], ["K", "9d", 0.5, 0, 0.5], ["I", "6c", 0, 0, 0.2461], ["I", "18h", 0.1633, 0.8367, 0.5777]], "relaxed_in": "r²SCAN+rVV10", "before_relaxation": {"source": "a calculated one from the Alexandria database", "space_group": "R-3m", "cell": {"a": 10.404, "c": 25.577}, "sites": [["Cs", "3a", 0, 0, 0], ["Rb", "9e", 0.5, 0, 0], ["K", "3b", 0, 0, 0.5], ["K", "9d", 0.5, 0, 0.5], ["I", "6c", 0, 0, 0.2464], ["I", "18h", 0.1637, 0.8363, 0.5781]]}}, "notes_on_the_results": {"notes": ["No moments survive from a start with parallel spins.", "Whether the band gap is direct is left open, since the calculated cell is nearly 4 copies of a smaller one, whose bands it folds together."], "on_the_method": {"known_error": "On compounds with a large volume per atom in our tests, it missed measured formation enthalpies by 0.06 eV per atom and volumes by 1.7% on average. Its competing phases and elements may have used any of our builds. Put on one zero, their energies agreed within 0.13 meV per atom in nine of ten, but about one magnetic run in fifty ended in another state."}}, "run_times": {"relaxation_and_ground_state": ["The learned potential PET-MAD, first guess at the structure, which DFT may not use (16 atoms): 10 s on 4 vCPUs (AMD EPYC).", "Our DFT code, r²SCAN+rVV10 single point, 2 runs (16 atoms): 12 s (2×2×2 k-mesh) and 48 s (16 k-points, spin-polarised) on 4 vCPUs (Intel Xeon).", "Our DFT code, r²SCAN+rVV10 relaxation, 2 runs (16 atoms): 10 s (16 k-points, 5 steps) and 18 s (4×4×4 k-mesh, 2 steps) on 16 vCPUs (Intel Xeon).", "Our DFT code, r²SCAN+rVV10 single point with band energies (16 atoms, 16 k-points, bands at 13 k-points): 11 s on 16 vCPUs (Intel Xeon).", "Our DFT code, r²SCAN+rVV10 single point with band energies (16 atoms, 16 k-points, bands at 3 k-points): 18 s on 4 vCPUs (Intel Xeon).", "Our DFT code, r²SCAN+rVV10+SOC single point with band energies, 2 runs (16 atoms, 2×2×2 k-mesh): 12 s (with a search for the band edges over many further k-points) and 15 s (bands at 7 k-points) on 16 vCPUs.", "Together these used 23 vCPU-minutes."]}}